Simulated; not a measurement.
{"formula": "TiVMn2", "space_group": "P4/mmm", "property": "plasma frequency and Fermi velocity", "method": {"name": "r²SCAN", "program": "The DFT code and BoltzTraP2 26.3.1", "known_error": "In our tests on 28 metals, its plasma frequencies missed the measured ones by 13% in the median and were mostly too high, most of all in the magnets Fe and FeSn, at 1.7 and 2.6 times the measured."}, "notes": ["BoltzTraP2 interpolated the bands from 6072 irreducible k-points. The sums over the Fermi surface are at 300 K, without spin–orbit coupling. The plasma frequency is Drude's, unscreened. All electrons are taken to have one mean free path λ, which isn't calculated. Correlations that make electrons heavier are left out.", "These are the figures of the magnetic order that is given, and can change much with that order.", "The remaining notes are on the crystal's structure and ground state.", "r²SCAN can give a metal moments that are too large, or that the real one lacks, and can choose the wrong order."], "values": {"plasma_frequency_eV": 4.66, "rms_fermi_velocity_1e5_m_per_s": 4.14, "resistivity_times_mean_free_path_1e-16_ohm_m2": 10.3, "lowest_plasma_frequency_eV": 4.54, "highest_plasma_frequency_eV": 4.72, "resistivity_times_mean_free_path_along_best_axis_1e-16_ohm_m2": 10.0, "resistivity_times_mean_free_path_along_worst_axis_1e-16_ohm_m2": 10.9, "spin_polarisation_of_current_percent": -18}, "structure": {"cell": {"a": 2.973, "c": 6.077}, "sites": [["Ti", "1a", 0, 0, 0], ["V", "1b", 0, 0, 0.5], ["Mn", "2h", 0.5, 0.5, 0.2622]], "relaxed_in": "r²SCAN", "starting_structure": "a calculated one from the Open Quantum Materials Database"}, "ground_state": {"method": "r²SCAN", "program": "dft", "energy_above_hull_meV_per_atom": 6, "magnetic_order": "ferrimagnetic"}, "notes_on_the_results": {"notes": ["The plasma frequency is 4.72 eV in the ab plane and 4.54 along c, with a root mean square of 4.66.", "The resistivity times λ is 10.0 × 10⁻¹⁶ Ω m² in the ab plane and 10.9 along c, with a harmonic mean of 10.3.", "The mean plasma frequency is 2.98 eV for the majority spin and 3.58 eV for the minority spin, which add in squares. In these sums the two spins have 0.17 and 0.48 states per eV and atom, with root-mean-square velocities of 5.17 and 3.70 × 10⁵ m/s. With one relaxation time, the current's spin polarisation is 18%, in favour of the minority spin."]}, "run_times": {"this_property": ["r²SCAN single point with band energies (4 atoms, 3,872 k-points, bands at 135 k-points, spin-polarised): 24 s on 4 vCPUs (AMD EPYC).", "r²SCAN single point with band energies, 14 runs (4 atoms, 3,872 k-points, spin-polarised): from 12 s (bands at 354 k-points) to 25 s (bands at 1,012 k-points) on 16 vCPUs (AMD EPYC), summing to 3.8 min.", "BoltzTraP2, band interpolation and Boltzmann transport, 4 runs (4 atoms, 14 bands): from 13 s (354 irreducible k-points) to 74 s (2,176 irreducible k-points) on 4 vCPUs (AMD EPYC), summing to 2.2 min.", "BoltzTraP2, band interpolation and Boltzmann transport (4 atoms, 14 bands, 6,072 irreducible k-points): 3.6 min on 32 vCPUs (AMD EPYC).", "Together these used 3.1 vCPU-hours."]}}